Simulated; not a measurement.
{"material": "amorphous Sc₀.₇Ta₀.₃O₁.₈ on GaN", "family": "amorphous insulators on GaN and silicon carbide", "design": {"channel": "GaN", "host": "Sc", "guest": "Ta", "share": 0.3, "nitrogen": 0}, "what": "one periodic stack of partly crystallised Sc₀.₇Ta₀.₃O₁.₈ and GaN(0001), with two interfaces", "formula": "Ga120Sc28Ta12H18N120O81", "method": "Quenched from the melt with the learned potential PET-MAD, and partly relaxed in r²SCAN with the channel's inner planes held. The barriers use this stack's line-up, HSE06 edges for the channel, and dielectric-dependent PBE0 edges for the vibrating glass. The channel is two mirrored halves, whose backs are capped with hydrogen and face each other across a gap.", "check_against_measurements": {"summary": "Barriers for holes were compared with 18 photoemission values from three groups, mostly of simple oxides on GaN. A change of insulator within one group's values was 0.63 eV off, against 1.03 eV for predicting no change, but among the metal oxides alone it was hardly better than predicting no change. Barriers for electrons failed the same check (1.6 eV off, no better than no change), and oxynitrides, the interface's own dipole and the other properties are unchecked.", "properties": {"barrier for holes": {"bar": "missed, with an error in a change of 0.63 eV, where 0.5 was allowed and predicting no change gives 1.03", "least_change_taken_as_resolved": "0.65 eV"}}, "failed": {"barrier for electrons": "an error in a change of 1.63 eV, against a bar of 0.50 and 1.60 for predicting no change"}}, "known_limit": "Against 12 measured cases on GaN and SiC, ten of this method's conduction edges were within about 0.8 eV, as often high as low. MgO's was about 3 eV too low, and that of an oxide of Al and Ti 1.5 eV too high. So a change in the barrier for electrons between insulators was no better than predicting none.", "caveats": ["By our own rule, a cell is partly crystallised if its cations' strongest Bragg peak is over half a perfect crystal's. Glassy ones have 0.15 to 0.4 of it, and some lie between.", "The hybrid's gaps of these glasses can miss those of real films by about 2 eV either way. Silica's is 9.9 eV against a measured 8.9 (Afanas'ev and Stesmans, 2000), and MgO's barriers on GaN are 2.3 eV for holes and 0.1 for electrons, against a measured 1.2 and 2.8 (Supardan and colleagues, 2019)."], "quench_ps": 13.8, "partly_crystallised": true, "strongest_bragg_peak_of_the_cations": 0.544, "barriers_ev": {"electrons": 2.045, "holes": 0.647}, "r2scan_gap_at_one_k_point_ev": 2.28, "largest_force_left_ev_angstrom": 0.034, "structure_from_learned_potential": {"lattice_angstrom": [[9.567, 5.524, 0.0], [-9.567, 5.524, 0.0], [0.0, 0.0, 45.931]], "sites_fractional": [["Ga", 0.9998, 0.5035, 0.6115], ["Ga", 0.1656, 0.8351, 0.612], ["Ga", 0.005, 0.0056, 0.6118], ["Ga", 0.1767, 0.3408, 0.6105], ["Ga", 0.3366, 0.6729, 0.6081], ["Ga", 0.3348, 0.1712, 0.6095], ["Ga", 0.5051, 0.504, 0.6105], ["Ga", 0.6751, 0.839, 0.6125], ["Ga", 0.5047, 0.0049, 0.6035], ["Ga", 0.6712, 0.3437, 0.6108], ["Ga", 0.8388, 0.6697, 0.6126], ["Ga", 0.8416, 0.1729, 0.6121], ["N", 0.1677, 0.6708, 0.5973], ["N", 0.3347, 0.0011, 0.5974], ["N", 0.1679, 0.1711, 0.5963], ["N", 0.3395, 0.5065, 0.596], ["N", 0.5084, 0.8393, 0.5966], ["N", 0.5009, 0.3362, 0.5965], ["N", 0.6729, 0.6713, 0.5978], ["N", 0.838, 0.0053, 0.5973], ["N", 0.6728, 0.1737, 0.598], ["N", 0.8389, 0.5077, 0.596], ["N", 0.0017, 0.838, 0.5974], ["N", 0.0071, 0.3392, 0.5974], ["Ga", 0.1655, 0.6668, 0.5545], ["Ga", 0.3313, 0.9996, 0.5537], ["Ga", 0.1657, 0.167, 0.5542], ["Ga", 0.3339, 0.4998, 0.5538], ["Ga", 0.5019, 0.8327, 0.5534], ["Ga", 0.5002, 0.3341, 0.5542], ["Ga", 0.6682, 0.6673, 0.5549], ["Ga", 0.8343, 0.0006, 0.5549], ["Ga", 0.67, 0.1699, 0.554], ["Ga", 0.8348, 0.5021, 0.5542], ["Ga", 0.9993, 0.8336, 0.5549], ["Ga", 0.0013, 0.3344, 0.5548], ["N", 0.0, 0.5, 0.5404], ["N", 0.1667, 0.8333, 0.5404], ["N", 0.0, 0.0, 0.5404], ["N", 0.1667, 0.3333, 0.5404], ["N", 0.3333, 0.6667, 0.5404], ["N", 0.3333, 0.1667, 0.5404], ["N", 0.5, 0.5, 0.5404], ["N", 0.6667, 0.8333, 0.5404], ["N", 0.5, 0.0, 0.5404], ["N", 0.6667, 0.3333, 0.5404], ["N", 0.8333, 0.6667, 0.5404], ["N", 0.8333, 0.1667, 0.5404], ["Ga", 0.0, 0.5, 0.4978], ["Ga", 0.1667, 0.8333, 0.4978], ["Ga", 0.0, 0.0, 0.4978], ["Ga", 0.1667, 0.3333, 0.4978], ["Ga", 0.3333, 0.6667, 0.4978], ["Ga", 0.3333, 0.1667, 0.4978], ["Ga", 0.5, 0.5, 0.4978], ["Ga", 0.6667, 0.8333, 0.4978], ["Ga", 0.5, 0.0, 0.4978], ["Ga", 0.6667, 0.3333, 0.4978], ["Ga", 0.8333, 0.6667, 0.4978], ["Ga", 0.8333, 0.1667, 0.4978], ["N", 0.1667, 0.6667, 0.4838], ["N", 0.3333, 1.0, 0.4838], ["N", 0.1667, 0.1667, 0.4838], ["N", 0.3333, 0.5, 0.4838], ["N", 0.5, 0.8333, 0.4838], ["N", 0.5, 0.3333, 0.4838], ["N", 0.6667, 0.6667, 0.4838], ["N", 0.8333, 1.0, 0.4838], ["N", 0.6667, 0.1667, 0.4838], ["N", 0.8333, 0.5, 0.4838], ["N", 0.0, 0.8333, 0.4838], ["N", 1.0, 0.3333, 0.4838], ["Ga", 0.1667, 0.6667, 0.4412], ["Ga", 0.3333, 1.0, 0.4412], ["Ga", 0.1667, 0.1667, 0.4412], ["Ga", 0.3333, 0.5, 0.4412], ["Ga", 0.5, 0.8333, 0.4412], ["Ga", 0.5, 0.3333, 0.4412], ["Ga", 0.6667, 0.6667, 0.4412], ["Ga", 0.8333, 1.0, 0.4412], ["Ga", 0.6667, 0.1667, 0.4412], ["Ga", 0.8333, 0.5, 0.4412], ["Ga", 0.0, 0.8333, 0.4412], ["Ga", 1.0, 0.3333, 0.4412], ["N", 0.0, 0.5, 0.4273], ["N", 0.1667, 0.8333, 0.4273], ["N", 0.0, 0.0, 0.4273], ["N", 0.1667, 0.3333, 0.4273], ["N", 0.3333, 0.6667, 0.4273], ["N", 0.3333, 0.1667, 0.4273], ["N", 0.5, 0.5, 0.4273], ["N", 0.6667, 0.8333, 0.4273], ["N", 0.5, 0.0, 0.4273], ["N", 0.6667, 0.3333, 0.4273], ["N", 0.8333, 0.6667, 0.4273], ["N", 0.8333, 0.1667, 0.4273], ["Ga", 0.0, 0.5, 0.3847], ["Ga", 0.1667, 0.8333, 0.3847], ["Ga", 0.0, 0.0, 0.3847], ["Ga", 0.1667, 0.3333, 0.3847], ["Ga", 0.3333, 0.6667, 0.3847], ["Ga", 0.3333, 0.1667, 0.3847], ["Ga", 0.5, 0.5, 0.3847], ["Ga", 0.6667, 0.8333, 0.3847], ["Ga", 0.5, 0.0, 0.3847], ["Ga", 0.6667, 0.3333, 0.3847], ["Ga", 0.8333, 0.6667, 0.3847], ["Ga", 0.8333, 0.1667, 0.3847], ["N", 0.1667, 0.6667, 0.3707], ["N", 0.3333, 1.0, 0.3707], ["N", 0.1667, 0.1667, 0.3707], ["N", 0.3333, 0.5, 0.3707], ["N", 0.5, 0.8333, 0.3707], ["N", 0.5, 0.3333, 0.3707], ["N", 0.6667, 0.6667, 0.3707], ["N", 0.8333, 1.0, 0.3707], ["N", 0.6667, 0.1667, 0.3707], ["N", 0.8333, 0.5, 0.3707], ["N", 0.0, 0.8333, 0.3707], ["N", 1.0, 0.3333, 0.3707], ["H", 0.3333, 1.0, 0.3485], ["H", 0.1667, 0.1667, 0.3485], ["H", 0.3333, 0.5, 0.3485], ["H", 0.5, 0.8333, 0.3485], ["H", 0.6667, 0.6667, 0.3485], ["H", 0.6667, 0.1667, 0.3485], ["H", 0.8333, 0.5, 0.3485], ["H", 0.0, 0.8333, 0.3485], ["H", 1.0, 0.3333, 0.3485], ["Ga", 0.9988, 0.4979, 0.0005], ["Ga", 0.1657, 0.8311, 0.0006], ["Ga", 0.0005, 0.9968, 0.0006], ["Ga", 0.1639, 0.3319, 0.9996], ["Ga", 0.3303, 0.6642, 0.0012], ["Ga", 0.3332, 0.1653, 0.9983], ["Ga", 0.4981, 0.4963, 0.9997], ["Ga", 0.6651, 0.8309, 0.9996], ["Ga", 0.4964, 0.9957, 0.9997], ["Ga", 0.6637, 0.3312, 0.001], ["Ga", 0.8342, 0.6659, 0.0003], ["Ga", 0.8326, 0.1638, 0.0011], ["N", 0.1644, 0.6646, 0.0144], ["N", 0.3319, 0.9984, 0.0137], ["N", 0.1665, 0.1657, 0.0129], ["N", 0.3319, 0.4983, 0.014], ["N", 0.4982, 0.8308, 0.014], ["N", 0.4973, 0.3304, 0.0143], ["N", 0.6657, 0.6643, 0.0132], ["N", 0.8334, 0.9972, 0.014], ["N", 0.664, 0.1627, 0.0137], ["N", 0.8321, 0.4979, 0.0142], ["N", 0.0002, 0.8315, 0.0146], ["N", 0.9976, 0.3314, 0.0144], ["Ga", 0.1664, 0.6665, 0.0568], ["Ga", 0.3334, 0.0002, 0.0562], ["Ga", 0.1672, 0.1668, 0.056], ["Ga", 0.3333, 0.4996, 0.0565], ["Ga", 0.5, 0.8333, 0.0565], ["Ga", 0.4993, 0.3327, 0.0565], ["Ga", 0.6665, 0.6662, 0.0561], ["Ga", 0.8335, 0.9995, 0.0566], ["Ga", 0.6662, 0.1661, 0.0565], ["Ga", 0.8334, 0.4998, 0.0566], ["Ga", 0.0002, 0.8331, 0.0568], ["Ga", 0.0, 0.3333, 0.0567], ["N", 0.0, 0.5, 0.0705], ["N", 0.1667, 0.8333, 0.0705], ["N", 0.0, 0.0, 0.0705], ["N", 0.1667, 0.3333, 0.0705], ["N", 0.3333, 0.6667, 0.0705], ["N", 0.3333, 0.1667, 0.0705], ["N", 0.5, 0.5, 0.0705], ["N", 0.6667, 0.8333, 0.0705], ["N", 0.5, 0.0, 0.0705], ["N", 0.6667, 0.3333, 0.0705], ["N", 0.8333, 0.6667, 0.0705], ["N", 0.8333, 0.1667, 0.0705], ["Ga", 0.0, 0.5, 0.1131], ["Ga", 0.1667, 0.8333, 0.1131], ["Ga", 0.0, 0.0, 0.1131], ["Ga", 0.1667, 0.3333, 0.1131], ["Ga", 0.3333, 0.6667, 0.1131], ["Ga", 0.3333, 0.1667, 0.1131], ["Ga", 0.5, 0.5, 0.1131], ["Ga", 0.6667, 0.8333, 0.1131], ["Ga", 0.5, 0.0, 0.1131], ["Ga", 0.6667, 0.3333, 0.1131], ["Ga", 0.8333, 0.6667, 0.1131], ["Ga", 0.8333, 0.1667, 0.1131], ["N", 0.1667, 0.6667, 0.127], ["N", 0.3333, 1.0, 0.127], ["N", 0.1667, 0.1667, 0.127], ["N", 0.3333, 0.5, 0.127], ["N", 0.5, 0.8333, 0.127], ["N", 0.5, 0.3333, 0.127], ["N", 0.6667, 0.6667, 0.127], ["N", 0.8333, 1.0, 0.127], ["N", 0.6667, 0.1667, 0.127], ["N", 0.8333, 0.5, 0.127], ["N", 0.0, 0.8333, 0.127], ["N", 1.0, 0.3333, 0.127], ["Ga", 0.1667, 0.6667, 0.1696], ["Ga", 0.3333, 1.0, 0.1696], ["Ga", 0.1667, 0.1667, 0.1696], ["Ga", 0.3333, 0.5, 0.1696], ["Ga", 0.5, 0.8333, 0.1696], ["Ga", 0.5, 0.3333, 0.1696], ["Ga", 0.6667, 0.6667, 0.1696], ["Ga", 0.8333, 1.0, 0.1696], ["Ga", 0.6667, 0.1667, 0.1696], ["Ga", 0.8333, 0.5, 0.1696], ["Ga", 0.0, 0.8333, 0.1696], ["Ga", 1.0, 0.3333, 0.1696], ["N", 0.0, 0.5, 0.1836], ["N", 0.1667, 0.8333, 0.1836], ["N", 0.0, 0.0, 0.1836], ["N", 0.1667, 0.3333, 0.1836], ["N", 0.3333, 0.6667, 0.1836], ["N", 0.3333, 0.1667, 0.1836], ["N", 0.5, 0.5, 0.1836], ["N", 0.6667, 0.8333, 0.1836], ["N", 0.5, 0.0, 0.1836], ["N", 0.6667, 0.3333, 0.1836], ["N", 0.8333, 0.6667, 0.1836], ["N", 0.8333, 0.1667, 0.1836], ["Ga", 0.0, 0.5, 0.2262], ["Ga", 0.1667, 0.8333, 0.2262], ["Ga", 0.0, 0.0, 0.2262], ["Ga", 0.1667, 0.3333, 0.2262], ["Ga", 0.3333, 0.6667, 0.2262], ["Ga", 0.3333, 0.1667, 0.2262], ["Ga", 0.5, 0.5, 0.2262], ["Ga", 0.6667, 0.8333, 0.2262], ["Ga", 0.5, 0.0, 0.2262], ["Ga", 0.6667, 0.3333, 0.2262], ["Ga", 0.8333, 0.6667, 0.2262], ["Ga", 0.8333, 0.1667, 0.2262], ["N", 0.1667, 0.6667, 0.2401], ["N", 0.3333, 1.0, 0.2401], ["N", 0.1667, 0.1667, 0.2401], ["N", 0.3333, 0.5, 0.2401], ["N", 0.5, 0.8333, 0.2401], ["N", 0.5, 0.3333, 0.2401], ["N", 0.6667, 0.6667, 0.2401], ["N", 0.8333, 1.0, 0.2401], ["N", 0.6667, 0.1667, 0.2401], ["N", 0.8333, 0.5, 0.2401], ["N", 0.0, 0.8333, 0.2401], ["N", 1.0, 0.3333, 0.2401], ["H", 0.3333, 1.0, 0.2623], ["H", 0.1667, 0.1667, 0.2623], ["H", 0.3333, 0.5, 0.2623], ["H", 0.5, 0.8333, 0.2623], ["H", 0.6667, 0.6667, 0.2623], ["H", 0.6667, 0.1667, 0.2623], ["H", 0.8333, 0.5, 0.2623], ["H", 0.0, 0.8333, 0.2623], ["H", 1.0, 0.3333, 0.2623], ["O", 0.3432, 0.1575, 0.9584], ["O", 0.8139, 0.3223, 0.9149], ["O", 0.3564, 0.6919, 0.6479], ["Ta", 0.7652, 0.1462, 0.7902], ["Sc", 0.8158, 0.4929, 0.9356], ["Ta", 0.1319, 0.9348, 0.857], ["O", 0.7658, 0.5913, 0.7658], ["O", 0.9344, 0.3046, 0.8051], ["Sc", 0.817, 0.9033, 0.7465], ["O", 0.2105, 0.366, 0.6518], ["O", 0.6414, 0.1277, 0.8659], ["O", 0.6626, 0.7939, 0.7747], ["Sc", 0.0293, 0.3555, 0.6723], ["Sc", 0.6654, 0.3132, 0.8801], ["O", 0.9129, 0.5352, 0.8041], ["O", 0.9664, 0.8832, 0.7656], ["O", 0.9796, 0.2912, 0.8604], ["Sc", 0.5921, 0.5903, 0.7749], ["O", 0.449, 0.9838, 0.7224], ["O", 0.7706, 0.7206, 0.8221], ["O", 0.8052, 0.2764, 0.7559], ["O", 0.8496, 0.8254, 0.9125], ["O", 0.8602, 0.6698, 0.9604], ["O", 0.2909, 0.4031, 0.8512], ["Sc", 0.3188, 0.6874, 0.8077], ["O", 0.1421, 0.1971, 0.7522], ["O", 0.0066, 0.6635, 0.917], ["Sc", 0.6594, 0.1589, 0.9373], ["Sc", 0.4942, 0.0632, 0.8356], ["Sc", 0.142, 0.0479, 0.7805], ["O", 0.5061, 0.5353, 0.6503], ["O", 0.3034, 0.1576, 0.6483], ["O", 0.9651, 0.1565, 0.9087], ["Ta", 0.9945, 0.8305, 0.9336], ["O", 0.1513, 0.3452, 0.96], ["O", 0.6633, 0.3321, 0.9607], ["Sc", 0.7726, 0.711, 0.8686], ["Sc", 0.6804, 0.684, 0.6773], ["Sc", 0.8502, 0.0174, 0.6767], ["O", 0.147, 0.9918, 0.699], ["O", 0.4742, 0.4724, 0.9601], ["O", 0.8337, 0.1607, 0.9603], ["Sc", 0.5074, 0.8276, 0.933], ["Ta", 0.3864, 0.9248, 0.7605], ["Sc", 0.1405, 0.2639, 0.88], ["O", 0.0956, 0.9131, 0.8161], ["O", 0.3753, 0.5456, 0.7915], ["O", 0.4058, 0.8987, 0.804], ["O", 0.15, 0.9507, 0.9093], ["O", 0.5672, 0.2886, 0.7513], ["O", 0.356, 0.2831, 0.6999], ["O", 0.9876, 0.9658, 0.96], ["O", 0.137, 0.829, 0.6514], ["Ta", 0.1928, 0.156, 0.6788], ["Ta", 0.5395, 0.3501, 0.7163], ["O", 0.2598, 0.7275, 0.7582], ["O", 0.157, 0.5035, 0.9132], ["Sc", 0.7927, 0.0824, 0.8714], ["O", 0.141, 0.4294, 0.7533], ["O", 0.7376, 0.035, 0.8244], ["O", 0.5674, 0.4359, 0.8029], ["O", 0.9775, 0.4822, 0.6511], ["Ta", 0.3662, 0.5643, 0.6717], ["Ta", 0.9719, 0.4359, 0.8353], ["O", 0.0488, 0.196, 0.6954], ["Sc", 0.8313, 0.9885, 0.9354], ["Ta", 0.2758, 0.3781, 0.7674], ["Ta", 0.1666, 0.66, 0.9327], ["Sc", 0.8141, 0.4605, 0.6789], ["O", 0.4416, 0.4439, 0.7457], ["O", 0.4916, 0.9897, 0.9587], ["O", 0.8788, 0.0833, 0.7686], ["O", 0.1575, 0.5835, 0.8345], ["O", 0.4785, 0.2477, 0.8506], ["O", 0.9462, 0.389, 0.7082], ["Sc", 0.6509, 0.1305, 0.7264], ["Ta", 0.0154, 0.8126, 0.6813], ["O", 0.0169, 0.0144, 0.6528], ["O", 0.6633, 0.4613, 0.908], ["O", 0.1266, 0.0999, 0.8613], ["O", 0.7476, 0.8751, 0.8639], ["O", 0.3098, 0.9581, 0.8573], ["Sc", 0.3329, 0.0051, 0.932], ["O", 0.6625, 0.8451, 0.9599], ["O", 0.461, 0.6571, 0.91], ["O", 0.6746, 0.998, 0.9134], ["O", 0.6463, 0.2159, 0.8066], ["O", 0.8521, 0.6826, 0.6547], ["O", 0.5072, 0.6614, 0.6979], ["O", 0.8656, 0.1782, 0.6519], ["O", 0.8352, 0.4422, 0.8583], ["Sc", 0.6698, 0.8311, 0.8222], ["O", 0.5979, 0.0209, 0.7659], ["O", 0.2105, 0.5237, 0.6961], ["O", 0.7017, 0.8517, 0.6522], ["O", 0.1645, 0.8256, 0.9595], ["O", 0.3177, 0.8145, 0.9151], ["Sc", 0.7265, 0.4005, 0.782], ["O", 0.8535, 0.8421, 0.7001], ["Ta", 0.4352, 0.3711, 0.833], ["Sc", 0.3271, 0.4877, 0.937], ["Sc", 0.4183, 0.5933, 0.8694], ["O", 0.4706, 0.732, 0.8373], ["O", 0.6842, 0.3892, 0.6481], ["Sc", 0.4786, 0.3303, 0.9316], ["O", 0.6368, 0.2708, 0.6983], ["O", 0.0045, 0.5025, 0.9596], ["O", 0.6799, 0.5255, 0.7031], ["O", 0.2901, 0.0189, 0.766], ["O", 0.016, 0.6749, 0.704], ["O", 0.3208, 0.3482, 0.9088], ["O", 0.2838, 0.266, 0.8007], ["Sc", 0.9721, 0.2371, 0.7368], ["Sc", 0.9887, 0.3207, 0.9345], ["O", 0.9719, 0.765, 0.8655], ["Sc", 0.9142, 0.7217, 0.7965], ["Sc", 0.1157, 0.5697, 0.7269], ["O", 0.558, 0.5379, 0.8566], ["O", 0.5055, 0.1701, 0.9134], ["O", 0.3179, 0.6642, 0.9601], ["O", 0.7849, 0.057, 0.7153]]}, "structure_after_r2scan": {"lattice_angstrom": [[9.567, 5.524, 0.0], [-9.567, 5.524, 0.0], [0.0, 0.0, 45.931]], "sites_fractional": [["Ga", 0.0003, 0.5026, 0.6118], ["Ga", 0.166, 0.8348, 0.6123], ["Ga", 0.0056, 0.0052, 0.612], ["Ga", 0.177, 0.3399, 0.6106], ["Ga", 0.3373, 0.6721, 0.6087], ["Ga", 0.3354, 0.1708, 0.61], ["Ga", 0.5059, 0.5037, 0.6108], ["Ga", 0.6759, 0.8386, 0.6126], ["Ga", 0.505, 0.0046, 0.6042], ["Ga", 0.6721, 0.3435, 0.6111], ["Ga", 0.8395, 0.6693, 0.6128], ["Ga", 0.8421, 0.1721, 0.6122], ["N", 0.1689, 0.6707, 0.5975], ["N", 0.3351, 0.0009, 0.5974], ["N", 0.1687, 0.1707, 0.5964], ["N", 0.3402, 0.5062, 0.5961], ["N", 0.5085, 0.8388, 0.5968], ["N", 0.5015, 0.3359, 0.5966], ["N", 0.6737, 0.6711, 0.5978], ["N", 0.8388, 0.0049, 0.5973], ["N", 0.6733, 0.1732, 0.598], ["N", 0.84, 0.5077, 0.596], ["N", 0.0025, 0.8378, 0.5975], ["N", 0.0076, 0.3386, 0.5974], ["Ga", 0.1657, 0.6667, 0.5548], ["Ga", 0.3314, 0.9996, 0.554], ["Ga", 0.1657, 0.167, 0.5543], ["Ga", 0.334, 0.4998, 0.5541], ["Ga", 0.5018, 0.8326, 0.5537], ["Ga", 0.5002, 0.3341, 0.5544], ["Ga", 0.6684, 0.6673, 0.5551], ["Ga", 0.8345, 0.0006, 0.555], ["Ga", 0.67, 0.1698, 0.5542], ["Ga", 0.8349, 0.5023, 0.5544], ["Ga", 0.9993, 0.8335, 0.5551], ["Ga", 0.0015, 0.3344, 0.5549], ["N", 0.0, 0.5, 0.5404], ["N", 0.1667, 0.8333, 0.5404], ["N", 0.0, 0.0, 0.5404], ["N", 0.1667, 0.3333, 0.5404], ["N", 0.3333, 0.6667, 0.5404], ["N", 0.3333, 0.1667, 0.5404], ["N", 0.5, 0.5, 0.5404], ["N", 0.6667, 0.8333, 0.5404], ["N", 0.5, 0.0, 0.5404], ["N", 0.6667, 0.3333, 0.5404], ["N", 0.8333, 0.6667, 0.5404], ["N", 0.8333, 0.1667, 0.5404], ["Ga", 0.0, 0.5, 0.4978], ["Ga", 0.1667, 0.8333, 0.4978], ["Ga", 0.0, 0.0, 0.4978], ["Ga", 0.1667, 0.3333, 0.4978], ["Ga", 0.3333, 0.6667, 0.4978], ["Ga", 0.3333, 0.1667, 0.4978], ["Ga", 0.5, 0.5, 0.4978], ["Ga", 0.6667, 0.8333, 0.4978], ["Ga", 0.5, 0.0, 0.4978], ["Ga", 0.6667, 0.3333, 0.4978], ["Ga", 0.8333, 0.6667, 0.4978], ["Ga", 0.8333, 0.1667, 0.4978], ["N", 0.1667, 0.6667, 0.4838], ["N", 0.3333, 1.0, 0.4838], ["N", 0.1667, 0.1667, 0.4838], ["N", 0.3333, 0.5, 0.4838], ["N", 0.5, 0.8333, 0.4838], ["N", 0.5, 0.3333, 0.4838], ["N", 0.6667, 0.6667, 0.4838], ["N", 0.8333, 1.0, 0.4838], ["N", 0.6667, 0.1667, 0.4838], ["N", 0.8333, 0.5, 0.4838], ["N", 0.0, 0.8333, 0.4838], ["N", 1.0, 0.3333, 0.4838], ["Ga", 0.1667, 0.6667, 0.4412], ["Ga", 0.3333, 1.0, 0.4412], ["Ga", 0.1667, 0.1667, 0.4412], ["Ga", 0.3333, 0.5, 0.4412], ["Ga", 0.5, 0.8333, 0.4412], ["Ga", 0.5, 0.3333, 0.4412], ["Ga", 0.6667, 0.6667, 0.4412], ["Ga", 0.8333, 1.0, 0.4412], ["Ga", 0.6667, 0.1667, 0.4412], ["Ga", 0.8333, 0.5, 0.4412], ["Ga", 0.0, 0.8333, 0.4412], ["Ga", 1.0, 0.3333, 0.4412], ["N", 0.0, 0.5, 0.4273], ["N", 0.1667, 0.8333, 0.4273], ["N", 0.0, 0.0, 0.4273], ["N", 0.1667, 0.3333, 0.4273], ["N", 0.3333, 0.6667, 0.4273], ["N", 0.3333, 0.1667, 0.4273], ["N", 0.5, 0.5, 0.4273], ["N", 0.6667, 0.8333, 0.4273], ["N", 0.5, 0.0, 0.4273], ["N", 0.6667, 0.3333, 0.4273], ["N", 0.8333, 0.6667, 0.4273], ["N", 0.8333, 0.1667, 0.4273], ["Ga", 0.0, 0.5, 0.3847], ["Ga", 0.1667, 0.8333, 0.3847], ["Ga", 0.0, 0.0, 0.3847], ["Ga", 0.1667, 0.3333, 0.3847], ["Ga", 0.3333, 0.6667, 0.3847], ["Ga", 0.3333, 0.1667, 0.3847], ["Ga", 0.5, 0.5, 0.3847], ["Ga", 0.6667, 0.8333, 0.3847], ["Ga", 0.5, 0.0, 0.3847], ["Ga", 0.6667, 0.3333, 0.3847], ["Ga", 0.8333, 0.6667, 0.3847], ["Ga", 0.8333, 0.1667, 0.3847], ["N", 0.1667, 0.6667, 0.3707], ["N", 0.3333, 1.0, 0.3707], ["N", 0.1667, 0.1667, 0.3707], ["N", 0.3333, 0.5, 0.3707], ["N", 0.5, 0.8333, 0.3707], ["N", 0.5, 0.3333, 0.3707], ["N", 0.6667, 0.6667, 0.3707], ["N", 0.8333, 1.0, 0.3707], ["N", 0.6667, 0.1667, 0.3707], ["N", 0.8333, 0.5, 0.3707], ["N", 0.0, 0.8333, 0.3707], ["N", 1.0, 0.3333, 0.3707], ["H", 0.3333, 1.0, 0.3485], ["H", 0.1667, 0.1667, 0.3485], ["H", 0.3333, 0.5, 0.3485], ["H", 0.5, 0.8333, 0.3485], ["H", 0.6667, 0.6667, 0.3485], ["H", 0.6667, 0.1667, 0.3485], ["H", 0.8333, 0.5, 0.3485], ["H", 0.0, 0.8333, 0.3485], ["H", 1.0, 0.3333, 0.3485], ["Ga", 0.9952, 0.4955, 0.0004], ["Ga", 0.1621, 0.8291, 0.0004], ["Ga", 0.9969, 0.9944, 0.0001], ["Ga", 0.1601, 0.3296, 0.9994], ["Ga", 0.3269, 0.662, 0.001], ["Ga", 0.3298, 0.1627, 0.9983], ["Ga", 0.4942, 0.4936, 0.9995], ["Ga", 0.6614, 0.8287, 0.9995], ["Ga", 0.4926, 0.9933, 0.9995], ["Ga", 0.6604, 0.3289, 0.0009], ["Ga", 0.8308, 0.6635, 0.0002], ["Ga", 0.8291, 0.1616, 0.0008], ["N", 0.1612, 0.6628, 0.0142], ["N", 0.3285, 0.9959, 0.0137], ["N", 0.163, 0.1633, 0.0128], ["N", 0.3285, 0.4963, 0.0139], ["N", 0.4948, 0.8287, 0.0139], ["N", 0.4942, 0.3283, 0.0142], ["N", 0.6624, 0.6621, 0.0131], ["N", 0.8304, 0.9951, 0.0138], ["N", 0.6608, 0.1605, 0.0136], ["N", 0.829, 0.4959, 0.0141], ["N", 0.9972, 0.8297, 0.0144], ["N", 0.9941, 0.3293, 0.0144], ["Ga", 0.166, 0.6664, 0.0566], ["Ga", 0.333, 0.9999, 0.0561], ["Ga", 0.1667, 0.1665, 0.0558], ["Ga", 0.3328, 0.4994, 0.0563], ["Ga", 0.4995, 0.8331, 0.0563], ["Ga", 0.4989, 0.3326, 0.0563], ["Ga", 0.666, 0.666, 0.056], ["Ga", 0.8331, 0.9993, 0.0563], ["Ga", 0.6657, 0.1657, 0.0563], ["Ga", 0.8329, 0.4996, 0.0565], ["Ga", 0.9998, 0.833, 0.0566], ["Ga", 0.9996, 0.333, 0.0566], ["N", 0.0, 0.5, 0.0705], ["N", 0.1667, 0.8333, 0.0705], ["N", 0.0, 0.0, 0.0705], ["N", 0.1667, 0.3333, 0.0705], ["N", 0.3333, 0.6667, 0.0705], ["N", 0.3333, 0.1667, 0.0705], ["N", 0.5, 0.5, 0.0705], ["N", 0.6667, 0.8333, 0.0705], ["N", 0.5, 0.0, 0.0705], ["N", 0.6667, 0.3333, 0.0705], ["N", 0.8333, 0.6667, 0.0705], ["N", 0.8333, 0.1667, 0.0705], ["Ga", 0.0, 0.5, 0.1131], ["Ga", 0.1667, 0.8333, 0.1131], ["Ga", 0.0, 0.0, 0.1131], ["Ga", 0.1667, 0.3333, 0.1131], ["Ga", 0.3333, 0.6667, 0.1131], ["Ga", 0.3333, 0.1667, 0.1131], ["Ga", 0.5, 0.5, 0.1131], ["Ga", 0.6667, 0.8333, 0.1131], ["Ga", 0.5, 0.0, 0.1131], ["Ga", 0.6667, 0.3333, 0.1131], ["Ga", 0.8333, 0.6667, 0.1131], ["Ga", 0.8333, 0.1667, 0.1131], ["N", 0.1667, 0.6667, 0.127], ["N", 0.3333, 1.0, 0.127], ["N", 0.1667, 0.1667, 0.127], ["N", 0.3333, 0.5, 0.127], ["N", 0.5, 0.8333, 0.127], ["N", 0.5, 0.3333, 0.127], ["N", 0.6667, 0.6667, 0.127], ["N", 0.8333, 1.0, 0.127], ["N", 0.6667, 0.1667, 0.127], ["N", 0.8333, 0.5, 0.127], ["N", 0.0, 0.8333, 0.127], ["N", 1.0, 0.3333, 0.127], ["Ga", 0.1667, 0.6667, 0.1696], ["Ga", 0.3333, 1.0, 0.1696], ["Ga", 0.1667, 0.1667, 0.1696], ["Ga", 0.3333, 0.5, 0.1696], ["Ga", 0.5, 0.8333, 0.1696], ["Ga", 0.5, 0.3333, 0.1696], ["Ga", 0.6667, 0.6667, 0.1696], ["Ga", 0.8333, 1.0, 0.1696], ["Ga", 0.6667, 0.1667, 0.1696], ["Ga", 0.8333, 0.5, 0.1696], ["Ga", 0.0, 0.8333, 0.1696], ["Ga", 1.0, 0.3333, 0.1696], ["N", 0.0, 0.5, 0.1836], ["N", 0.1667, 0.8333, 0.1836], ["N", 0.0, 0.0, 0.1836], ["N", 0.1667, 0.3333, 0.1836], ["N", 0.3333, 0.6667, 0.1836], ["N", 0.3333, 0.1667, 0.1836], ["N", 0.5, 0.5, 0.1836], ["N", 0.6667, 0.8333, 0.1836], ["N", 0.5, 0.0, 0.1836], ["N", 0.6667, 0.3333, 0.1836], ["N", 0.8333, 0.6667, 0.1836], ["N", 0.8333, 0.1667, 0.1836], ["Ga", 0.0, 0.5, 0.2262], ["Ga", 0.1667, 0.8333, 0.2262], ["Ga", 0.0, 0.0, 0.2262], ["Ga", 0.1667, 0.3333, 0.2262], ["Ga", 0.3333, 0.6667, 0.2262], ["Ga", 0.3333, 0.1667, 0.2262], ["Ga", 0.5, 0.5, 0.2262], ["Ga", 0.6667, 0.8333, 0.2262], ["Ga", 0.5, 0.0, 0.2262], ["Ga", 0.6667, 0.3333, 0.2262], ["Ga", 0.8333, 0.6667, 0.2262], ["Ga", 0.8333, 0.1667, 0.2262], ["N", 0.1667, 0.6667, 0.2401], ["N", 0.3333, 1.0, 0.2401], ["N", 0.1667, 0.1667, 0.2401], ["N", 0.3333, 0.5, 0.2401], ["N", 0.5, 0.8333, 0.2401], ["N", 0.5, 0.3333, 0.2401], ["N", 0.6667, 0.6667, 0.2401], ["N", 0.8333, 1.0, 0.2401], ["N", 0.6667, 0.1667, 0.2401], ["N", 0.8333, 0.5, 0.2401], ["N", 0.0, 0.8333, 0.2401], ["N", 1.0, 0.3333, 0.2401], ["H", 0.3333, 1.0, 0.2623], ["H", 0.1667, 0.1667, 0.2623], ["H", 0.3333, 0.5, 0.2623], ["H", 0.5, 0.8333, 0.2623], ["H", 0.6667, 0.6667, 0.2623], ["H", 0.6667, 0.1667, 0.2623], ["H", 0.8333, 0.5, 0.2623], ["H", 0.0, 0.8333, 0.2623], ["H", 1.0, 0.3333, 0.2623], ["O", 0.3354, 0.1505, 0.9586], ["O", 0.8053, 0.3164, 0.9149], ["O", 0.3571, 0.6873, 0.6485], ["Ta", 0.7616, 0.1485, 0.7903], ["Sc", 0.8067, 0.4866, 0.9354], ["Ta", 0.1246, 0.9326, 0.8571], ["O", 0.7595, 0.5915, 0.7667], ["O", 0.9287, 0.3072, 0.8056], ["Sc", 0.8103, 0.9044, 0.7472], ["O", 0.2097, 0.3624, 0.6516], ["O", 0.6318, 0.1236, 0.866], ["O", 0.6552, 0.7965, 0.7749], ["Sc", 0.0298, 0.3544, 0.6725], ["Sc", 0.6567, 0.3094, 0.8799], ["O", 0.9087, 0.537, 0.8047], ["O", 0.9591, 0.8824, 0.7659], ["O", 0.9718, 0.2901, 0.8607], ["Sc", 0.589, 0.5936, 0.7769], ["O", 0.4459, 0.9809, 0.722], ["O", 0.7546, 0.715, 0.8212], ["O", 0.8036, 0.2761, 0.7559], ["O", 0.8393, 0.8173, 0.9124], ["O", 0.8522, 0.664, 0.9604], ["O", 0.2819, 0.3997, 0.8514], ["Sc", 0.3102, 0.6853, 0.8074], ["O", 0.1401, 0.1977, 0.7518], ["O", 0.9971, 0.6569, 0.9169], ["Sc", 0.65, 0.1525, 0.937], ["Sc", 0.4871, 0.061, 0.8352], ["Sc", 0.1356, 0.0466, 0.7802], ["O", 0.5072, 0.5328, 0.6504], ["O", 0.3042, 0.1561, 0.6486], ["O", 0.9547, 0.1506, 0.9084], ["Ta", 0.9849, 0.8236, 0.9333], ["O", 0.1427, 0.3408, 0.9602], ["O", 0.6565, 0.3264, 0.9608], ["Sc", 0.7618, 0.7075, 0.8678], ["Sc", 0.6815, 0.6833, 0.6774], ["Sc", 0.8492, 0.0166, 0.677], ["O", 0.1489, 0.9924, 0.6991], ["O", 0.4654, 0.4667, 0.9602], ["O", 0.8257, 0.1552, 0.9602], ["Sc", 0.4978, 0.8213, 0.9327], ["Ta", 0.3821, 0.9237, 0.7602], ["Sc", 0.1327, 0.26, 0.8801], ["O", 0.0891, 0.914, 0.816], ["O", 0.3703, 0.5448, 0.7916], ["O", 0.3999, 0.8971, 0.8034], ["O", 0.1396, 0.9427, 0.9086], ["O", 0.5649, 0.2873, 0.7513], ["O", 0.356, 0.2881, 0.6995], ["O", 0.9789, 0.9601, 0.9597], ["O", 0.1379, 0.8295, 0.6516], ["Ta", 0.1927, 0.1561, 0.6789], ["Ta", 0.5388, 0.3534, 0.7168], ["O", 0.2561, 0.7257, 0.7577], ["O", 0.1477, 0.4974, 0.9132], ["Sc", 0.7844, 0.0807, 0.8713], ["O", 0.1371, 0.4285, 0.7534], ["O", 0.7314, 0.0369, 0.8246], ["O", 0.5622, 0.4331, 0.8038], ["O", 0.9792, 0.4816, 0.6512], ["Ta", 0.3663, 0.5593, 0.6721], ["Ta", 0.9663, 0.4361, 0.8361], ["O", 0.0468, 0.1937, 0.6954], ["Sc", 0.8216, 0.9813, 0.9348], ["Ta", 0.2738, 0.3778, 0.7675], ["Ta", 0.157, 0.6534, 0.9329], ["Sc", 0.8134, 0.4575, 0.6796], ["O", 0.4418, 0.4436, 0.7464], ["O", 0.483, 0.9845, 0.9587], ["O", 0.8771, 0.0848, 0.7695], ["O", 0.1541, 0.581, 0.8357], ["O", 0.4717, 0.2453, 0.8508], ["O", 0.9445, 0.3881, 0.7079], ["Sc", 0.6468, 0.1305, 0.7264], ["Ta", 0.0158, 0.8132, 0.6814], ["O", 0.0178, 0.0157, 0.6527], ["O", 0.653, 0.4542, 0.9084], ["O", 0.1206, 0.098, 0.8611], ["O", 0.7391, 0.8732, 0.8638], ["O", 0.3016, 0.9544, 0.8567], ["Sc", 0.3235, 0.999, 0.9316], ["O", 0.6534, 0.8397, 0.9599], ["O", 0.4483, 0.6508, 0.9096], ["O", 0.6648, 0.9925, 0.9134], ["O", 0.6418, 0.2166, 0.8069], ["O", 0.8528, 0.6836, 0.6545], ["O", 0.508, 0.6587, 0.6981], ["O", 0.8657, 0.177, 0.6517], ["O", 0.8275, 0.4407, 0.8587], ["Sc", 0.6612, 0.8332, 0.8222], ["O", 0.5938, 0.0232, 0.766], ["O", 0.2102, 0.5194, 0.6963], ["O", 0.7023, 0.8513, 0.6522], ["O", 0.1556, 0.8205, 0.9594], ["O", 0.3082, 0.8086, 0.9153], ["Sc", 0.7216, 0.4016, 0.7827], ["O", 0.855, 0.8422, 0.6995], ["Ta", 0.4285, 0.3693, 0.8335], ["Sc", 0.3186, 0.482, 0.9369], ["Sc", 0.4049, 0.5921, 0.8686], ["O", 0.4617, 0.7317, 0.8369], ["O", 0.686, 0.3887, 0.6482], ["Sc", 0.4685, 0.3235, 0.9316], ["O", 0.6335, 0.2712, 0.6984], ["O", 0.9971, 0.4979, 0.9596], ["O", 0.6828, 0.5264, 0.7033], ["O", 0.2837, 0.0155, 0.7656], ["O", 0.015, 0.6742, 0.7039], ["O", 0.3091, 0.3389, 0.9095], ["O", 0.2794, 0.2664, 0.8006], ["Sc", 0.9703, 0.2359, 0.7372], ["Sc", 0.9793, 0.3142, 0.9343], ["O", 0.9613, 0.7623, 0.864], ["Sc", 0.9088, 0.7233, 0.7974], ["Sc", 0.1148, 0.5678, 0.7269], ["O", 0.5472, 0.5364, 0.857], ["O", 0.4962, 0.1639, 0.9135], ["O", 0.3101, 0.6588, 0.9601], ["O", 0.7832, 0.0559, 0.7157]]}, "definitions": "The barrier for holes is the channel's valence edge less the insulator's, and that for electrons is the insulator's conduction edge less the channel's. By our own rule, the glass's valence edge passes over one filled level for every 20 anions, which in oxides usually puts it 0.2 to 0.7 eV under the highest, and with nitrogen can put it further. Its conduction edge passes over up to as many empty levels that are spread over fewer than ten atoms.", "run_times": ["r²SCAN and HSE06 on the channel's crystal (4 atoms): 11 s on 16 vCPUs (Intel Xeon).", "melt, quench and vibrations of the glass with PET-MAD, 6 runs (101 atoms): 3,150 to 4,320 s each on 4 vCPUs (AMD EPYC).", "r²SCAN relaxation of the glass in the DFT code, 6 runs (101 atoms): 267 to 1,305 s each on 16 vCPUs (AMD EPYC, Intel Xeon).", "levels of the glass in the DFT code, once with HSE06 and twice with dielectric-dependent PBE0, 6 runs (101 atoms): 251 to 356 s each on 16 vCPUs (AMD EPYC).", "melt and quench of the insulator on the channel with PET-MAD, 10 runs (289 atoms): 816 to 2,379 s each on 16 vCPUs (AMD EPYC, Intel Xeon).", "r²SCAN relaxation of the stack in the DFT code, 10 runs (379 atoms): 328 to 994 s each on 16 vCPUs (AMD EPYC, Intel Xeon)."]}